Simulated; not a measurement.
{"property": "hyperfine couplings of a paramagnetic defect, as ESR and ENDOR would see them", "host": "α-Al₂O₃", "formula": "Al2O3", "defect": "C on a site of O next to Hf on a site of Al", "symbol": "C_O–Hf_Al", "charge": 0, "spin_S": "1/2", "method": "Every coupling is calculated by DFT, and not measured, in the plane-wave PAW program VASP 6.6.1 (a patched build), with the tensors as in Szász, Hornos, Marsman and Gali (Phys. Rev. B 88, 075202). Each is under its method's name: the screened hybrid HSE06; DD-PBE0, an unscreened hybrid with a share of 1/ε∞ = 0.322 of exact exchange (with ε∞ from r²SCAN in our DFT code); the meta-GGA r²SCAN; or the GGA PBEsol. With less exact exchange a trapped carrier tends to spread further. The cell has 190 sites, on r²SCAN's lattice from our DFT code, with the Γ point alone, a cutoff of 400 eV and the PAW files Al_GW, C, Hf_sv and O. The starting structure and the spin came from an earlier search over sites, shapes and spins, in r²SCAN and HSE06 in our DFT code. HSE06 relaxed it at that spin, aiming at forces under 0.05 eV/Å. Each method was then made self-consistent at that one structure and spin, from HSE06's orbitals. The contact term includes VASP's perturbative term for the core's polarisation at C and O, which VASP finds with a GGA's potential in every method. It leaves out the frozen core's polarisation at Al and Hf. No quadrupole coupling is given for Hf, as the field gradient there depends too much on the PAW file or on spin–orbit coupling. The calculation is scalar-relativistic, with no spin–orbit coupling, and so has no g shift and no orbital term. It has no vibrations either. Nuclear spins, moments and abundances are from EasySpin's table, after Stone (IAEA INDC(NDS)-0658 and 0650).", "lab_check": "For nuclei other than transition-metal guests' own, the method passed its check against 73 measured couplings of 45 centres: HSE06's median error in a coupling's size was 7%, with 65 within 30%. DD-PBE0's was 7%, r²SCAN's 10% and PBEsol's 19%. HSE06's median error in 16 measured quadrupole couplings' sizes was 8%, and 58 of 71 centres had the point group of their source's model. Signs weren't checked, and many of the measured values were read from abstracts or from others' tables. Another 8 measured centres have no finished calculation.", "known_error": "In tests in HSE06 on a few centres, the largest coupling of the atom with the most spin changed by up to 7% in a cell twice as large (5 centres, in SiC, AlN, Si₃N₄ and HfO₂), by up to 3% with a higher cutoff and finer grids (9 centres), and by under 1% when relaxed further (10). In the first two of those tests, weaker couplings changed by up to 11% and 6%. All of those were at the Γ point. For five more centres in smaller cells of InGaZnO₄, In₂O₃ and ZnO, three of them at a mean-value point, the higher cutoff and finer grids changed none by over 4%. In narrower gaps the spin reaches further, and the errors are larger: for Se⁺ in Si, in PBEsol, 512 sites on a mesh changed the nearest Si's coupling by about 20%, and a weaker one by over a factor of two. Each PAW file was tested on a few small radicals or free ions, against all-electron X2C in PySCF in the same functional, with the coupling's operator by our own code. Each isotope below has VASP's error in a for the worst test with s-like spin, and for the worst with pure p or d spin, whose a comes from polarisation alone, where there was such a test. Those errors are percentages of the all-electron HSE06 value, and a positive one lies on the side away from zero. With p or d spin, much of r²SCAN's and PBEsol's difference from HSE06 in a is this error in the core's treatment, so b and the atoms' spins compare the functionals more fairly. The field gradients weren't tested in that way. Quadrupole couplings of B, Zn, Ga, Ge and In may be somewhat off. Searching 61 defects again, with three times the random moves, found a lower state at 7 of their 183 stable charges (4%).", "definitions": "Couplings are for H = S·A·I, with the state's whole spin S, and include the sign of the isotope's magnetic moment. The isotropic part a is the contact term. The axial part b is half of the dipolar principal value of largest size, so an axial tensor has a + 2b along its axis and a − b across it. At g = 2, 28.0 MHz splits a line by 1 mT. Vzz is the electric field gradient's principal value of largest size, and η is |Vxx − Vyy|/|Vzz|. In the methods other than HSE06, b and Vzz are from the principal values whose axes lie nearest to HSE06's. An atom's spin is the net spin, in electrons, of all the space that is nearer to it than to any other atom, so a vacancy's is shared among its neighbours. The parts by angular momentum are those within its PAW sphere, which misses much of a diffuse orbital and can take in some of a neighbour's. Places are in Å from the defect's middle. They and the axes are in the Cartesian frame of the primitive cell below. A small v is a vacancy.", "notes": ["The quadrupole coupling of Al may be somewhat too small, through its PAW file."], "structure_in_HSE06": {"in_words": "One Hf lies on a 6-fold site of Al, with 5 O at 1.99 to 2.15 Å and 1 C at 2.05 Å. One C lies on a 4-fold site of O, with 3 Al at 1.91 to 2.01 Å and 1 Hf at 2.05 Å. Those two atoms are 2.05 Å apart.", "atoms_as_element_x_y_z_spin": ["Hf -0.36 -0.64 0.72 0.07", "C 0.36 0.64 -0.72 0.74", "Al 2.11 0.67 -1.48 0.00", "Al -0.35 2.16 0.24 0.01", "O -1.18 0.90 1.68 0.00", "Al -0.27 -0.75 -2.03 0.01", "O 1.45 -0.84 1.59 0.02", "O -1.35 -2.23 1.58 0.02", "O -1.94 -0.82 -0.64 0.00", "O 0.45 -2.09 -0.65 0.01"]}, "spin_on_all_atoms_by_element": {"HSE06": {"Al": 0.03, "C": 0.74, "Hf": 0.07, "O": 0.16}, "DD-PBE0": {"Al": 0.03, "C": 0.75, "Hf": 0.07, "O": 0.16}, "r²SCAN": {"Al": 0.02, "C": 0.74, "Hf": 0.07, "O": 0.17}, "PBEsol": {"Al": 0.03, "C": 0.7, "Hf": 0.07, "O": 0.2}}, "isotopes": {"¹⁷⁷Hf": {"I": "7/2", "γ/2π_MHz/T": 1.728, "Q_barn": 3.37, "natural_abundance_percent": 18.6, "tests_on_radicals": {"with pure d spin": "none", "with s-like spin": {"all_electron_a_in_HSE06_MHz": 511, "VASP's_error_percent": {"HSE06": 10, "r²SCAN": 10, "PBEsol": 12}}, "VASP's_error_in_b_in_HSE06_percent": -7}}, "¹³C": {"I": "1/2", "γ/2π_MHz/T": 10.708, "natural_abundance_percent": 1.07, "tests_on_radicals": {"with s-like spin": {"all_electron_a_in_HSE06_MHz": 288, "VASP's_error_percent": {"HSE06": 1, "r²SCAN": 9, "PBEsol": 5}}, "with pure p spin": {"all_electron_a_in_HSE06_MHz": 83.2, "VASP's_error_percent": {"HSE06": 5, "r²SCAN": 40, "PBEsol": 19}}, "VASP's_error_in_b_in_HSE06_percent": 3}}, "²⁷Al": {"I": "5/2", "γ/2π_MHz/T": 11.103, "Q_barn": 0.1466, "natural_abundance_percent": 100.0, "tests_on_radicals": {"with s-like spin": {"all_electron_a_in_HSE06_MHz": 640, "VASP's_error_percent": {"HSE06": -1, "r²SCAN": -5, "PBEsol": 0}}, "with pure p spin": {"all_electron_a_in_HSE06_MHz": -118, "VASP's_error_percent": {"HSE06": 4, "r²SCAN": 11, "PBEsol": -4}}, "VASP's_error_in_b_in_HSE06_percent": 0}}, "¹⁷O": {"I": "5/2", "γ/2π_MHz/T": -5.774, "Q_barn": -0.0256, "natural_abundance_percent": 0.038, "tests_on_radicals": {"with s-like spin": {"all_electron_a_in_HSE06_MHz": -275, "VASP's_error_percent": {"HSE06": 3, "r²SCAN": 15, "PBEsol": 6}}, "with pure p spin": {"all_electron_a_in_HSE06_MHz": -58.8, "VASP's_error_percent": {"HSE06": 5, "r²SCAN": 69, "PBEsol": 19}}, "VASP's_error_in_b_in_HSE06_percent": 2}}}, "about_the_shells": "No symmetry was imposed on the runs. The approximate point group has those of the crystal's operations that keep the nearby atoms within 0.07 Å (0.2 Å in a flexible network, if its bonds match), and the main spins and their couplings within 15%, in HSE06 or on a mesh if one was run. Spins and tensors are averaged over it, since the supercell and its k-point often have less symmetry than the defect. Where they split like nuclei by more than that, the group found is too low. A shell is the nuclei of one element that lie about as far from the defect's middle and whose principal values match within about 5% of the largest, by symmetry or by chance. Its values are their mean, and its place, neighbours and axis are those of one of them. Only the defect's own atoms, those with the most spin and the most strongly coupled are given, and none that lies nearly as close to the defect's image in the next cell. The values are for one frozen structure, whose spin can be gathered on fewer atoms than ESR finds. A real centre that hops or tunnels between like distortions shows their average, and one on another of the host's sites may differ.", "approximate_point_group": "C1", "shells": [{"nucleus": "¹⁷⁷Hf", "count": 1, "role": "the defect's own", "place_Å": "-0.36 -0.64 0.72", "from_the_nearest_atom_with_the_most_spin_Å": 2.05, "neighbours": "5 O at 1.99 to 2.15 Å and 1 C at 2.05 Å", "spin_on_each_atom": {"HSE06": 0.07, "DD-PBE0": 0.069, "r²SCAN": 0.068, "PBEsol": 0.069}, "spin_in_its_sphere_in_HSE06": {"s": 0.005, "p": 0.011, "d": 0.054}, "isotropic_a_MHz": {"HSE06": 215, "DD-PBE0": 217, "r²SCAN": 213, "PBEsol": 207}, "axial_b_MHz": {"HSE06": 20.0, "DD-PBE0": 19.8, "r²SCAN": 20.4, "PBEsol": 21.3}, "principal_values_in_HSE06_MHz": [255, 195, 194], "axis_of_b_in_HSE06": "0.54 0.66 -0.53"}, {"nucleus": "¹³C", "count": 1, "role": "the defect's own and the one with the most spin in HSE06", "place_Å": "0.36 0.64 -0.72", "neighbours": "3 Al at 1.91 to 2.01 Å and 1 Hf at 2.05 Å", "spin_on_each_atom": {"HSE06": 0.738, "DD-PBE0": 0.747, "r²SCAN": 0.738, "PBEsol": 0.696}, "spin_in_its_sphere_in_HSE06": {"s": 0.02, "p": 0.368}, "isotropic_a_MHz": {"HSE06": 51.1, "DD-PBE0": 52.7, "r²SCAN": 103, "PBEsol": 49.1}, "core's_part_of_a_in_HSE06_MHz": -73.2, "axial_b_MHz": {"HSE06": 64.7, "DD-PBE0": 65.0, "r²SCAN": 66.0, "PBEsol": 61.1}, "principal_values_in_HSE06_MHz": [181, -14.2, -13.2], "axis_of_b_in_HSE06": "0.35 -0.50 0.79"}, {"nucleus": "²⁷Al", "count": 1, "place_Å": "2.11 0.67 -1.48", "from_the_nearest_atom_with_the_most_spin_Å": 1.91, "neighbours": "5 O at 1.87 to 2.06 Å and 1 C at 1.91 Å", "spin_on_each_atom": {"HSE06": 0.005, "DD-PBE0": 0.005, "r²SCAN": 0.002, "PBEsol": 0.006}, "spin_in_its_sphere_in_HSE06": {"s": -0.004, "p": -0.004, "d": 0.003}, "isotropic_a_MHz": {"HSE06": -36.2, "DD-PBE0": -37.4, "r²SCAN": -38.7, "PBEsol": -32.1}, "axial_b_MHz": {"HSE06": -0.49, "DD-PBE0": -0.47, "r²SCAN": -0.35, "PBEsol": -0.62}, "principal_values_in_HSE06_MHz": [-37.2, -36.1, -35.4], "axis_of_b_in_HSE06": "0.16 0.90 0.41", "quadrupole_coupling_eQVzz/h_MHz": {"HSE06": -13.6, "DD-PBE0": -13.8, "r²SCAN": -13.3, "PBEsol": -12.9}, "η_in_HSE06": 0.21}, {"nucleus": "¹⁷O", "count": 1, "place_Å": "-1.27 0.63 -2.79", "from_the_nearest_atom_with_the_most_spin_Å": 2.63, "neighbours": "4 Al at 1.86 to 1.97 Å", "spin_on_each_atom": {"HSE06": 0.036, "DD-PBE0": 0.035, "r²SCAN": 0.037, "PBEsol": 0.039}, "spin_in_its_sphere_in_HSE06": {"s": 0.003, "p": 0.025}, "isotropic_a_MHz": {"HSE06": -24.5, "DD-PBE0": -25.4, "r²SCAN": -26.1, "PBEsol": -21.1}, "core's_part_of_a_in_HSE06_MHz": 3.97, "axial_b_MHz": {"HSE06": -5.48, "DD-PBE0": -5.4, "r²SCAN": -5.83, "PBEsol": -5.9}, "principal_values_in_HSE06_MHz": [-35.5, -19.1, -19.1], "axis_of_b_in_HSE06": "0.64 0.11 0.76", "quadrupole_coupling_eQVzz/h_MHz": {"HSE06": 2.19, "DD-PBE0": 2.19, "r²SCAN": 2.08, "PBEsol": 2.03}, "η_in_HSE06": 0.39}, {"nucleus": "²⁷Al", "count": 1, "place_Å": "-0.35 2.16 0.24", "from_the_nearest_atom_with_the_most_spin_Å": 1.94, "neighbours": "5 O at 1.83 to 2.09 Å and 1 C at 1.94 Å", "spin_on_each_atom": {"HSE06": 0.01, "DD-PBE0": 0.01, "r²SCAN": 0.007, "PBEsol": 0.011}, "spin_in_its_sphere_in_HSE06": {"s": -0.003, "d": 0.004}, "isotropic_a_MHz": {"HSE06": -25.4, "DD-PBE0": -26.0, "r²SCAN": -29.6, "PBEsol": -23.1}, "axial_b_MHz": {"HSE06": 2.65, "DD-PBE0": 2.72, "r²SCAN": 2.42, "PBEsol": 2.35}, "principal_values_in_HSE06_MHz": [-28.3, -27.7, -20.1], "axis_of_b_in_HSE06": "-0.18 0.36 0.92", "quadrupole_coupling_eQVzz/h_MHz": {"HSE06": -12.3, "DD-PBE0": -12.4, "r²SCAN": -12.0, "PBEsol": -11.7}, "η_in_HSE06": 0.38}, {"nucleus": "¹⁷O", "count": 1, "place_Å": "-1.35 -2.23 1.58", "from_the_nearest_atom_with_the_most_spin_Å": 4.05, "neighbours": "3 Al at 1.84 to 1.99 Å and 1 Hf at 2.06 Å", "spin_on_each_atom": {"HSE06": 0.023, "DD-PBE0": 0.022, "r²SCAN": 0.027, "PBEsol": 0.032}, "spin_in_its_sphere_in_HSE06": {"s": 0.002, "p": 0.02}, "isotropic_a_MHz": {"HSE06": -15.7, "DD-PBE0": -15.8, "r²SCAN": -17.4, "PBEsol": -15.8}, "core's_part_of_a_in_HSE06_MHz": 3.31, "axial_b_MHz": {"HSE06": -4.35, "DD-PBE0": -4.12, "r²SCAN": -4.93, "PBEsol": -5.5}, "principal_values_in_HSE06_MHz": [-24.4, -11.5, -11.3], "axis_of_b_in_HSE06": "0.40 0.88 -0.25", "quadrupole_coupling_eQVzz/h_MHz": {"HSE06": 2.25, "DD-PBE0": 2.26, "r²SCAN": 2.17, "PBEsol": 2.09}, "η_in_HSE06": 0.8}, {"nucleus": "¹⁷O", "count": 1, "place_Å": "1.35 1.94 -2.84", "from_the_nearest_atom_with_the_most_spin_Å": 2.67, "neighbours": "4 Al at 1.85 to 2.01 Å", "spin_on_each_atom": {"HSE06": 0.03, "DD-PBE0": 0.029, "r²SCAN": 0.033, "PBEsol": 0.039}, "spin_in_its_sphere_in_HSE06": {"s": 0.002, "p": 0.022}, "isotropic_a_MHz": {"HSE06": -12.8, "DD-PBE0": -13.1, "r²SCAN": -14.4, "PBEsol": -11.7}, "core's_part_of_a_in_HSE06_MHz": 3.78, "axial_b_MHz": {"HSE06": -5.03, "DD-PBE0": -4.81, "r²SCAN": -5.61, "PBEsol": -6.27}, "principal_values_in_HSE06_MHz": [-22.9, -7.77, -7.76], "axis_of_b_in_HSE06": "-0.49 -0.45 0.75", "quadrupole_coupling_eQVzz/h_MHz": {"HSE06": 2.85, "DD-PBE0": 2.89, "r²SCAN": 2.7, "PBEsol": 2.52}, "η_in_HSE06": 0.43}, {"nucleus": "¹⁷O", "count": 1, "place_Å": "-2.03 2.16 -0.59", "from_the_nearest_atom_with_the_most_spin_Å": 2.83, "neighbours": "4 Al at 1.87 to 1.94 Å", "spin_on_each_atom": {"HSE06": 0.011, "DD-PBE0": 0.011, "r²SCAN": 0.012, "PBEsol": 0.012}, "spin_in_its_sphere_in_HSE06": {"s": 0.001, "p": 0.008}, "isotropic_a_MHz": {"HSE06": -5.47, "DD-PBE0": -5.77, "r²SCAN": -5.63, "PBEsol": -3.9}, "core's_part_of_a_in_HSE06_MHz": 1.34, "axial_b_MHz": {"HSE06": -2.04, "DD-PBE0": -2.02, "r²SCAN": -2.17, "PBEsol": -2.09}, "principal_values_in_HSE06_MHz": [-9.55, -3.44, -3.41], "axis_of_b_in_HSE06": "0.89 -0.41 -0.19", "quadrupole_coupling_eQVzz/h_MHz": {"HSE06": 2.16, "DD-PBE0": 2.17, "r²SCAN": 2.05, "PBEsol": 2.01}, "η_in_HSE06": 0.97}], "agreement_between_methods": {"about": "Each is against HSE06. The overlap is 1 − Σ|s − s′|/Σ(|s| + |s′|) over all atoms, and is 1 where their spins are the same. The counts and the mean are over the shells above that have a principal value of 5 MHz or more in HSE06, and the mean is of the changes' sizes, in the principal value whose axis lies nearest to that of HSE06's largest.", "DD-PBE0": {"overlap_of_the_atoms'_spins": 0.99, "shells_with_the_same_sign_of_a": "8 of 8", "same_strongest_shell": true, "mean_change_in_the_largest_principal_value_percent": 2}, "r²SCAN": {"overlap_of_the_atoms'_spins": 0.99, "shells_with_the_same_sign_of_a": "8 of 8", "same_strongest_shell": true, "mean_change_in_the_largest_principal_value_percent": 11}, "PBEsol": {"overlap_of_the_atoms'_spins": 0.96, "shells_with_the_same_sign_of_a": "8 of 8", "same_strongest_shell": true, "mean_change_in_the_largest_principal_value_percent": 8}}, "host_crystal": {"space_group": "R-3c", "primitive_cell_Å": ["-4.7596 0.0000 0.0000", "2.3798 -4.1219 0.0000", "-2.3798 1.3740 4.3321"], "supercell_matrix": [[-2, -3, -1], [0, 2, -1], [3, 0, -1]], "nearest_image_Å": 12.7}, "run_times": ["a rough start in PBEsol or PBEsol+U, an HSE06 relaxation, and the couplings in HSE06 and then in the three other methods, in VASP (190 atoms): 4,318 s on 16 vCPUs (AMD EPYC)."]}